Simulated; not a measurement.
{"formula": "CaInIrO6", "space_group": "P-31c", "property": "vacancy", "of": {"defect": "O vacancy", "charge": 0}, "method": {"name": "r²SCAN supercell, relaxed in a fixed cell", "program": "dft", "known_error": "In 25 pure metals the vacancy's energy was 0.3 eV from the measured one on average and up to 1.1 eV off, and O's in twelve oxides 0.8 eV and up to 1.9; no alloy or metallic compound was checked, and of magnetic compounds only two oxides, whose O vacancies were 0.3 and 0.9 eV too high."}, "notes": ["It is in a ferromagnetic supercell of 54 atoms that repeats every 9.3 Å.", "The values leave out spin–orbit coupling.", "The remaining notes are on the crystal's structure and ground state.", "Without a U, r²SCAN can turn an insulating oxide or halide with moments into a metal.", "The magnetic orders were compared without spin–orbit coupling, which is strong on Ir, and can change which is lowest.", "r²SCAN can give a metal moments that are too large, or that the real one lacks, and can choose the wrong order."], "caution": "Some of these results are doubtful; see the notes after them.", "values": {"formation_energy_with_its_atom_put_in_its_element_eV": 0.89, "the_same_with_no_atom_moved_eV": 1.98, "element_as": "O₂ molecules", "change_of_net_moment_muB": -1.9}, "structure": {"cell": {"a": 5.391, "c": 9.562}, "sites": [["Ca", "2b", 0, 0, 0], ["In", "2c", "1/3", "2/3", 0.25], ["Ir", "2d", "2/3", "1/3", 0.25], ["O", "12i", 0.0361, 0.3825, 0.638]], "relaxed_in": "r²SCAN", "starting_structure": "a calculated one from the Alexandria database"}, "ground_state": {"method": "r²SCAN", "program": "dft", "energy_above_hull_meV_per_atom": 120, "magnetic_order": "ferromagnetic"}, "notes_on_the_results": {"notes": ["Relaxing moves the nearest atoms: 1 Ir by 0.32 Å outwards; 1 In by 0.22 Å outwards. The only distance that shortens by 0.4 Å or more, to under 3.6 Å, is O–O, from 3.80 to 3.39 Å.", "A learned potential (PET-OMat) gave DFT its first guess. It also pushed the atoms around this vacancy to look for other minima, and the lowest that it reached in that way led DFT to the form that counts. Such a search can miss a still lower one. Also relaxed: the same site from its first guess, 0.22 eV higher (its largest move is O's 0.36 Å). That comparison is only on the relaxation's coarser k-points.", "The crystal lies above a mixture that has elemental O, so O's chemical potential in it may be above the element's, which would raise the energy by as much.", "The remaining notes are on the crystal's structure and ground state.", "The Ir ions lie on a symmetry axis and, by a rough count from the net moment, may have their d level partly filled. Uniform strains that split it led to no clearly lower state, but no run started from a Jahn–Teller distortion that alternates from ion to ion. So r²SCAN could have missed a gap that needs such a distortion, or an order of the orbitals or charges."]}, "run_times": {"this_property": ["The learned potential PET-OMat, relaxations of a supercell with a vacancy (53 atoms, 1 defect position): 59 s on 16 vCPUs (AMD EPYC).", "r²SCAN relaxation in a fixed cell, 4 runs (3×3×3 k-mesh, spin-polarised): from 82 s (53 atoms, 6 steps) to 2.2 min (53 atoms, 7 steps) on 16 vCPUs (AMD EPYC), summing to 7.2 min.", "r²SCAN single point, 3 runs (spin-polarised): from 50 s (53 atoms, 3×3×3 k-mesh) to 4.5 min (53 atoms, 180 k-points) on 16 vCPUs (AMD EPYC), summing to 6.7 min.", "r²SCAN single point (18 atoms, 81 k-points, spin-polarised): 14 s on 4 vCPUs (AMD EPYC).", "Together these used 4.0 vCPU-hours.", "Its runs, timed or not, include those on the perfect crystal, but not any shared ones behind its element's energy."]}}